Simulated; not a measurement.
{"formula": "Rb4Nb2Si8O23", "space_group": "P-1", "property": "relaxed structure and formation energy", "method": {"name": "r²SCAN", "program": "dft", "known_error": "On oxides and halides in our tests, it missed measured formation enthalpies by 0.07 eV per atom and volumes by 1% on average. Its competing phases and elements may have used any of our builds. Put on one zero, their energies agreed within 0.13 meV per atom in nine of ten, but about one magnetic run in fifty ended in another state."}, "notes": ["A learned potential took the relaxation's first steps, and DFT finished it. No distortion of lower symmetry was looked for, except any that an order of spins or orbitals brings, so the crystal may be unstable against one.", "The hull is built from a list of measured and predicted phases of these elements, in the same method. Most of those were relaxed by a learned potential and then loosely by DFT, which in a few left the potential's cell as it was.", "In our tests the cohesive energies of 22 transition metals missed by 0.4 eV per atom on average, and a compound carries its elements' errors in proportion.", "A label such as Rb1 counts that element's sites, in the structure's order.", "The formation energy is relative to bcc Rb, bcc Nb, diamond Si and O₂ molecules.", "Our list of phases has no other structure of this formula, so none was compared.", "In a wide-gap oxide of Ti, V, Nb, Ta, Mo or W, the gap in r²SCAN is typically 0 to 15% below the measured edge of absorption, by our tests."], "structure": {"cell": {"a": 6.919, "b": 7.794, "c": 11.037, "alpha": 76.36, "beta": 89.03, "gamma": 71.54}, "sites": [["Rb", "2i", 0.291, 0.2792, 0.4934], ["Rb", "2i", 0.3147, 0.2225, 0.1475], ["Nb", "2i", 0.2152, 0.7559, 0.6808], ["Si", "2i", 0.0534, 0.3635, 0.7854], ["Si", "2i", 0.1562, 0.7969, 0.9971], ["Si", "2i", 0.1667, 0.8323, 0.368], ["Si", "2i", 0.4995, 0.302, 0.8046], ["O", "1a", 0, 0, 0], ["O", "2i", 0.0243, 0.5712, 0.7124], ["O", "2i", 0.0221, 0.7498, 0.2996], ["O", "2i", 0.0568, 0.0493, 0.3626], ["O", "2i", 0.0711, 0.6412, 0.0869], ["O", "2i", 0.1751, 0.7657, 0.8605], ["O", "2i", 0.2275, 0.7066, 0.5082], ["O", "2i", 0.293, 0.2455, 0.829], ["O", "2i", 0.3734, 0.8975, 0.6484], ["O", "2i", 0.3792, 0.7735, 0.0578], ["O", "2i", 0.3711, 0.821, 0.2881], ["O", "2i", 0.4567, 0.5191, 0.7451]], "relaxed_in": "r²SCAN", "before_relaxation": {"source": "a measured one from the Crystallography Open Database", "space_group": "P-1", "cell": {"a": 6.898, "b": 7.758, "c": 11.013, "alpha": 76.49, "beta": 89.3, "gamma": 71.83}, "sites": [["Rb", "2i", 0.2876, 0.2841, 0.4897], ["Rb", "2i", 0.3171, 0.2192, 0.1425], ["Nb", "2i", 0.2138, 0.7594, 0.6828], ["Si", "2i", 0.0519, 0.3671, 0.7862], ["Si", "2i", 0.1567, 0.7988, 0.9983], ["Si", "2i", 0.1681, 0.8281, 0.3698], ["Si", "2i", 0.4988, 0.3055, 0.801], ["O", "1a", 0, 0, 0], ["O", "2i", 0.0223, 0.5762, 0.7173], ["O", "2i", 0.0297, 0.7396, 0.3014], ["O", "2i", 0.0574, 0.0455, 0.3596], ["O", "2i", 0.068, 0.6434, 0.0846], ["O", "2i", 0.1829, 0.7686, 0.8622], ["O", "2i", 0.2216, 0.7075, 0.5112], ["O", "2i", 0.2924, 0.248, 0.8258], ["O", "2i", 0.3704, 0.9006, 0.6478], ["O", "2i", 0.376, 0.7765, 0.063], ["O", "2i", 0.3766, 0.8126, 0.2952], ["O", "2i", 0.4571, 0.523, 0.7456]]}}, "values": {"formation_energy_eV_per_atom": -2.916, "energy_above_hull_meV_per_atom": 0, "cohesive_energy_eV_per_atom": 6.12, "band_gap_eV": 4.49, "gap_is_direct": false, "least_direct_gap_eV": 4.5, "density_g_per_cm3": 3.4, "volume_Å3_per_atom": 14.8, "magnetic_order": "none", "dimensions_of_bonding": 3, "is_polar": false, "nearest_neighbours_Å": {"Si–O": 1.58, "Nb–O": 1.76, "Rb–O": 2.92}, "neighbours": {"Rb1": "12 O at 2.93 to 3.69 Å [1 more O at 3.77 Å]", "Rb2": "11 O at 2.92 to 3.56 Å [3 more O at 3.75 to 3.77 Å]", "Nb": "6 O (1 at 1.76 and 5 at 1.99 to 2.21 Å) [NbO₆ octahedron, uneven bonds, angles 82 to 100°]", "Si1, Si2, Si3 and Si4": "4 O at 1.58 to 1.64 Å [SiO₄ tetrahedron, angles 103 to 114°]", "O1": "2 Si at 1.62 Å (180° apart)", "O2, O4 and O7": "1 Si at 1.58 to 1.61 Å, 1 Nb at 1.99 to 2.21 Å (Si–O–Nb 136 to 140°) and 2 Rb at 2.93 to 3.37 Å", "O3 and O10": "2 Si at 1.62 to 1.63 Å (138 to 162° apart) and 1 Rb at 3.08 to 3.14 Å", "O5": "2 Si at 1.63 and 1.64 Å (134° apart) and 2 Rb at 3.08 and 3.48 Å", "O6": "1 Si at 1.58 Å, 1 Nb at 2.01 Å (Si–O–Nb 172°) and 1 Rb at 3.36 Å", "O8": "2 Si at 1.62 and 1.64 Å (132° apart) and 1 Rb at 3.48 Å", "O9": "1 Nb at 1.76 Å and 3 Rb (1 at 2.92, 1 at 2.93 and 1 at 2.94 Å)", "O11": "2 Si at 1.63 and 1.64 Å (138° apart) and 2 Rb at 3.05 and 3.17 Å", "O12": "1 Si at 1.60 Å, 1 Nb at 2.04 Å (Si–O–Nb 139°) and 2 Rb at 3.34 and 3.48 Å"}, "shortest_distances_of_other_pairs_Å": {"Si–Si": 2.97, "Nb–Si": 3.37, "Rb–Si": 3.65, "Rb–Nb": 3.86, "Rb–Rb": 3.94}, "lowest_mixture_of_other_formulas": [{"formula": "RbNbSi2O7", "space_group": "P4bm", "share_of_atoms": 0.595, "formation_energy_eV_per_atom": -2.935, "structure_is_by_analogy": true}, {"formula": "Rb2Si4O9", "space_group": "P-1", "share_of_atoms": 0.405, "formation_energy_eV_per_atom": -2.859, "structure_is_by_analogy": true}], "energy_above_that_mixture_meV_per_atom": -12}, "measured": ["Measured at 294 K: a = 6.898 Å, b = 7.758 Å, c = 11.013 Å, α = 76.49°, β = 89.30° and γ = 71.83° (Inorganic Chemistry, 2002; COD 4318781). The relaxed volume is 0.8% larger. In the measured cell, the relaxed fractional coordinates put every atom within 0.09 Å of its measured place."], "notes_on_the_results": {"notes": ["Through its 6 O, Nb shares corners with 5 Si. Through their 4 O, Si1, Si2 and Si4 each share corners with 1 Nb and 3 Si (Si–O–Si 132 to 180°). Through its 4 O, Si3 shares corners with 2 Nb and 2 Si (Si–O–Si 138 to 162°). That count leaves out Rb.", "The relaxed crystal is itself among the listed phases, one from the Materials Project, and the Materials Project or the COD lists a sample in its space group.", "No moments survive from a start with parallel spins.", "The band gap is indirect, from Γ to the zone-boundary point k = (0.5, 0.5, 0). The least direct gap lies at Γ. Here k is in the reciprocal axes of the conventional cell."]}, "run_times": {"relaxation_and_ground_state": ["The learned potential PET-MAD, first guess at the structure, which DFT may not use (37 atoms): 23 s on 4 vCPUs (Intel Xeon).", "r²SCAN single point, 2 runs (37 atoms): 13 s (18 k-points, spin-polarised) and 23 s (80 k-points) on 16 vCPUs (AMD EPYC).", "r²SCAN relaxation (37 atoms, 18 k-points, 7 steps): 16 s on 16 vCPUs (AMD EPYC).", "r²SCAN single point with band energies, 2 runs (37 atoms, 18 k-points): 12 s (bands at 29 k-points) and 32 s (bands at 87 k-points) on 16 vCPUs (AMD EPYC).", "Together these used 27 vCPU-minutes."]}}